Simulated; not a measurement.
{"formula": "Cs2AgP", "space_group": "Cmcm", "property": "effective masses", "method": {"name": "r²SCAN+rVV10 without spin–orbit coupling or phonons, as the bare bands' conductivity masses, averaged over each edge's carriers at 300 K", "program": "The DFT code and BoltzTraP2 26.3.1", "known_error": "In our tests against HSE06 with spin–orbit coupling, r²SCAN's mean masses were 8% off for the electrons of 12 semiconductors and 13% off for the holes of nine, which were mostly too light."}, "notes": ["A carrier's mass is the harmonic mean over directions.", "The distance to the next band is the least at one k-point, among the states within 0.1 eV of the edge.", "Coordinates of k are in the reciprocal axes of the conventional cell.", "The remaining notes are on the crystal's structure and ground state.", "The gap in r²SCAN+rVV10 is typically 20 to 30% too narrow, by our tests."], "caution": "Some of these results are doubtful; see the notes after them.", "structure": {"cell": {"a": 10.896, "b": 7.937, "c": 6.251}, "sites": [["Cs", "8g", 0.1709, 0.3566, 0.25], ["Ag", "4a", 0, 0, 0], ["P", "4c", 0, 0.7638, 0.25]], "relaxed_in": "r²SCAN+rVV10", "starting_structure": "a calculated one, made by putting other elements into a structure from the Materials Project or the Crystallography Open Database and relaxing it with the learned potential PET-OMat"}, "values": {"electron_mass_mₑ": 0.41, "electron_masses_by_direction_mₑ": {"along b": 0.35, "along c": 0.38, "along a": 0.53}, "electron_density_of_states_mass_mₑ": 0.7, "effective_density_of_conduction_states_at_300_K_per_cm3": 1.5e+19, "conduction_bottom_at": "zone-boundary point k = (0.5, 0.5, 0)", "distance_to_the_next_conduction_band_eV": 0.57, "hole_mass_mₑ": 1.5, "hole_masses_by_direction_mₑ": {"along a": 0.88, "along c": 1.7, "along b": 3.3}, "hole_density_of_states_mass_mₑ": 1.5, "effective_density_of_valence_states_at_300_K_per_cm3": 4.4e+19, "valence_top_at": "Γ", "distance_to_the_next_valence_band_eV": 0.51}, "ground_state": {"method": "r²SCAN+rVV10", "program": "dft", "energy_above_hull_meV_per_atom": 0, "magnetic_order": "none"}, "notes_on_the_results": {"notes": ["HSE06 puts the conduction bottom at Γ, so the electrons' masses may differ from these."]}, "run_times": {"this_property": ["r²SCAN+rVV10 single point with band energies (8 atoms, 36 k-points, bands at 42 k-points): 20 s on 4 vCPUs (Intel Xeon).", "r²SCAN+rVV10 single point with band energies, 5 runs (8 atoms, 36 k-points): from 4 s (bands at 127 k-points) to 18 s (bands at 320 k-points) on 16 vCPUs, summing to 58 s.", "BoltzTraP2, band interpolation and Boltzmann transport (8 atoms, 3 bands, 614 irreducible k-points): 14 s on 4 vCPUs (AMD EPYC).", "Together these used 18 vCPU-minutes."]}}